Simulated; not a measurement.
{"formula": "Bi4Ti3O12", "space_group": "Pc", "property": "effective masses", "method": {"name": "r²SCAN without spin–orbit coupling or phonons, as the bare bands' conductivity masses, averaged over each edge's carriers at 300 K", "program": "The DFT code and BoltzTraP2 26.3.1"}, "notes": ["A carrier's mass is the harmonic mean over directions.", "The distance to the next band is the least at one k-point, among the states within 0.1 eV of the edge.", "Spin–orbit coupling on its heavy atoms can change the masses markedly.", "Values are capped at 50 mₑ. A heavier mass is only rough, and the interpolation's noise can make it far too light.", "Coordinates of k are in the reciprocal axes of the conventional cell.", "The remaining notes are on the crystal's structure and ground state.", "With spin–orbit coupling a gap in r²SCAN is usually too narrow, so it needn't be nearer the real one than the gap without."], "caution": "Some of these results are doubtful; see the notes after them.", "values": {"electron_mass_mₑ": 1.5, "electron_masses_by_direction_mₑ": {"along c": 0.93, "along b": 1.1, "normal to the bc plane": "over 50"}, "electron_density_of_states_mass_mₑ": 1.8, "effective_density_of_conduction_states_at_300_K_per_cm3": 6e+19, "conduction_bottom_at": "Γ", "distance_to_the_next_conduction_band_eV": 0.12, "hole_mass_mₑ": 5.1, "hole_masses_by_direction_mₑ": {"along b": 2.6, "along c": 5.0, "normal to the bc plane": "over 50"}, "hole_density_of_states_mass_mₑ": 6.8, "effective_density_of_valence_states_at_300_K_per_cm3": 4.4e+20, "valence_top_at": "near k = (0.33, 0.27, 0)", "distance_to_the_next_valence_band_eV": 0.0}, "structure": {"cell": {"a": 16.789, "b": 5.41, "c": 5.464, "beta": 99.33}, "sites": [["Bi", "2a", 0, 0.227, 0], ["Bi", "2a", 0.154, 0.2712, 0.5815], ["Bi", "2a", 0.4459, 0.2464, 0.7437], ["Bi", "2a", 0.7114, 0.25, 0.8803], ["Ti", "2a", 0.3225, 0.2508, 0.2317], ["Ti", "2a", 0.5814, 0.2524, 0.3573], ["Ti", "2a", 0.8346, 0.252, 0.49], ["O", "2a", 0.0782, 0.4896, 0.8176], ["O", "2a", 0.0784, 0.01, 0.3177], ["O", "2a", 0.2183, 0.3041, 0.1861], ["O", "2a", 0.3347, 0.0352, 0.5378], ["O", "2a", 0.3584, 0.4838, 1.0006], ["O", "2a", 0.4656, 0.1856, 0.348], ["O", "2a", 0.5661, 0.4633, 0.6677], ["O", "2a", 0.6004, 0.0267, 0.1244], ["O", "2a", 0.6983, 0.3229, 0.4671], ["O", "2a", 0.8001, 0.0282, 0.2177], ["O", "2a", 0.8276, 0.4515, 0.8026], ["O", "2a", 0.9397, 0.191, 0.5527]], "relaxed_in": "r²SCAN", "starting_structure": "a calculated one from the Materials Project"}, "ground_state": {"method": "r²SCAN", "program": "dft", "energy_above_hull_meV_per_atom": 0, "magnetic_order": "none"}, "notes_on_the_results": {"notes": ["Electrons, whose edge lies at Γ: 0.93 mₑ along c, 1.07 along b and 1600 normal to the bc plane, with a harmonic mean of 1.49. Their density-of-states mass, with all bands and valleys, is 1.79 mₑ. At the edge's own wavevector, the next band lies 0.15 eV higher. Among the states within 0.1 eV of the edge, that vertical distance falls to about 0.12 eV.", "Holes, whose edge lies at a point near k = (0.33, 0.27, 0): 2.61 mₑ along b, 5.04 along c and over 620 normal to the bc plane, with a harmonic mean of 5.14. Their density-of-states mass, with all bands and valleys, is 6.79 mₑ. At the edge's own wavevector, the next band lies 0.29 eV lower. Among the states within 0.1 eV of the edge, that vertical distance falls to zero.", "HSE06 puts the valence top at zone-boundary point k = (0.5, 0.5, −0.5), so the holes' masses may differ from these.", "With spin–orbit coupling the conduction bottom is at a point near k = (0.23, 0, 0.03), so the electrons' masses may differ from these.", "The remaining notes are on the crystal's structure and ground state.", "The ground state's band edges weren't searched for again with spin–orbit coupling, so its gap with that may be too wide.", "Without spin–orbit coupling, a wide gap in r²SCAN of an oxide of Bi is typically within about 10% of the measured edge of absorption."], "on_the_method": {"known_error": "We have no test on bands as narrow as its holes', whose masses depend strongly on the functional, and whose real carriers often hop as small polarons."}}, "run_times": {"this_property": ["r²SCAN single point with band energies, 5 runs (38 atoms, 24 k-points): from 39 s (bands at 39 k-points) to 3.0 min (bands at 320 k-points) on 16 vCPUs, summing to 10 min.", "r²SCAN single point with band energies (38 atoms, 24 k-points, bands at 1 k-point): 46 s on 4 vCPUs (AMD EPYC).", "BoltzTraP2, band interpolation and Boltzmann transport (38 atoms, 7 bands, 536 irreducible k-points): 4 s on 4 vCPUs (Intel Xeon).", "Together these used 2.7 vCPU-hours."]}}